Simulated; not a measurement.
{"material": "amorphous Al₆₃Hf₁₆Zr₁₆Si₅ oxide", "nominal_atomic_percent": {"Al": 23.46, "Hf": 5.96, "O": 62.76, "Si": 1.86, "Zr": 5.96}, "how_its_cells_were_made": "The learned potential PET-MAD-S 1.6 cooled 6 melts of about 102 atoms (starting temperature 3000 to 3500 K) at 66 to 77 K/ps, with its pressure corrected to DFT's, to 45% of their starting temperature, and then to 300 K in a few ps. VASP, in r²SCAN+rVV10 without spin, then relaxed each glass's atoms and volume at 0 K. Springs kept the hot anions from pairing. So fast a quench leaves more disorder than a real glass has, and the composition may really crystallise or unmix.", "cell": "Number 1 of 6. One cell's values scatter about the glass's.", "atoms_in_the_cell": {"Al": 24, "Hf": 6, "O": 64, "Si": 2, "Zr": 6}, "structure": {"method": "A learned potential's quench, last relaxed in r²SCAN+rVV10 by our DFT code.", "cubic_cell_side_angstrom": 10.489, "positions_angstrom": {"Al": [[10.45, 6.66, 9.03], [1.56, 5.65, 1.4], [1.81, 0.84, 6.75], [8.42, 5.33, 7.16], [0.92, 5.62, 6.85], [5.5, 6.8, 7.07], [1.03, 8.31, 0.23], [8.59, 2.63, 8.9], [9.47, 2.53, 3.5], [6.47, 3.35, 4.07], [8.13, 6.48, 4.66], [5.71, 2.79, 10.18], [4.58, 8.38, 4.26], [10.21, 1.6, 0.94], [9.75, 9.22, 5.55], [1.69, 2.94, 5.15], [2.55, 8.28, 7.98], [10.45, 5.22, 4.3], [7.49, 9.15, 3.33], [7.58, 2.25, 6.41], [0.0, 7.98, 3.07], [2.3, 9.01, 5.11], [4.09, 7.83, 1.29], [8.09, 3.96, 1.13]], "Hf": [[4.07, 5.75, 9.54], [3.51, 5.55, 4.35], [3.05, 0.27, 10.19], [3.3, 3.19, 1.3], [1.45, 3.15, 8.92], [7.15, 6.98, 9.69]], "O": [[8.4, 1.2, 7.85], [5.87, 5.62, 8.58], [3.93, 9.57, 1.18], [6.88, 3.82, 2.34], [5.55, 1.93, 3.68], [1.76, 1.18, 4.89], [0.35, 3.46, 4.12], [3.63, 1.58, 6.93], [9.2, 0.31, 0.19], [5.46, 6.99, 0.49], [1.41, 0.76, 8.59], [3.93, 7.24, 8.16], [2.94, 6.67, 0.6], [0.55, 4.95, 8.45], [7.74, 5.65, 0.75], [1.32, 2.75, 6.89], [3.35, 9.74, 3.88], [8.15, 9.73, 4.88], [3.08, 7.48, 4.94], [3.01, 2.29, 9.92], [8.89, 8.94, 7.17], [0.49, 6.6, 0.23], [6.17, 0.67, 6.75], [8.71, 5.09, 3.79], [7.7, 8.69, 10.44], [10.21, 1.05, 2.81], [4.99, 1.61, 0.76], [0.73, 9.19, 4.35], [2.31, 8.91, 9.64], [9.54, 7.58, 4.64], [5.8, 9.48, 3.69], [0.6, 6.26, 2.88], [7.26, 6.26, 6.2], [6.19, 3.28, 5.91], [9.04, 8.83, 2.25], [10.13, 2.49, 9.72], [3.2, 4.4, 8.37], [2.83, 4.78, 2.54], [4.84, 4.23, 0.35], [5.45, 4.91, 3.86], [5.46, 8.14, 5.81], [3.09, 1.6, 2.5], [7.47, 3.03, 10.21], [1.61, 5.3, 5.28], [1.32, 0.78, 0.85], [4.49, 7.15, 2.89], [1.14, 7.21, 7.63], [9.82, 5.44, 6.1], [9.43, 3.05, 1.74], [0.14, 10.48, 6.53], [4.51, 10.42, 8.8], [7.18, 10.38, 1.95], [3.36, 3.55, 5.06], [4.5, 5.58, 6.19], [8.76, 6.26, 8.64], [1.68, 4.12, 0.43], [10.27, 8.57, 9.45], [2.55, 9.55, 6.74], [8.14, 2.41, 4.67], [1.16, 8.79, 1.9], [8.24, 3.62, 7.5], [5.46, 2.45, 8.45], [7.16, 7.31, 3.39], [6.48, 8.06, 8.09]], "Si": [[8.32, 9.7, 1.01], [4.91, 1.04, 7.75]], "Zr": [[5.01, 0.53, 2.59], [6.95, 9.29, 6.59], [4.41, 3.68, 6.77], [9.93, 10.29, 8.42], [6.26, 5.87, 2.27], [1.59, 0.26, 2.93]]}}, "density": {"method": "The volume that VASP's r²SCAN+rVV10 gave after the learned potential's quench.", "known_error": "It was 4% from the measured density (root mean square) in 45 oxide glasses and dense films.", "g_per_cm3": 4.81}, "thermal_conductivity": {"method": "Calculated by the harmonic theory of Allen and Feldman, in r²SCAN+rVV10 without spin, by our plane-wave PAW DFT code. That relaxed the cell's atoms again at its volume, to 0.003 eV/Å, and found its force constants by perturbation theory, at 500 eV and Γ. They were interpolated to 4×4×4 wavevectors, with the long-ranged forces of the Born charges. A mode's diffusivity sums its couplings to the others by the heat flux, and we gave that sum's delta function a Gaussian's standard deviation of 1.4 meV, which is four spacings of the lower half of the modes. The modes have Bose–Einstein statistics, and the structure is frozen at every temperature. Anharmonicity, the long free paths of sound waves, any electrons' heat and a film's interfaces are left out.", "known_error": "It usually reads low, and it failed its check on films. For about 55 bulk oxide glasses at room temperature, it gave a median 0.8 of the measured value, and 0.65 to 1.1 for eight in ten. About a quarter of those were measured as diffusivities, which we multiplied by our own heat capacities. For 19 oxide and nitride films the median was 0.8 too, but that range was 0.5 to 1.6, and it predicted the changes between one laboratory's films no better than assuming none. In–Zn and In–Ga–Zn oxides read 0.45 to 0.75, and no oxide of Hf or Zr could be checked. Other temperatures are nearly unchecked, and the cold values can be much lower still, as Si₃N₄'s was at 100 K.", "at_300_k_w_per_m_k": 1.07, "along_x_y_and_z_at_300_k_w_per_m_k": [0.986, 1.02, 1.21], "by_temperature_w_per_m_k": {"100 K": 0.448, "150 K": 0.673, "200 K": 0.847, "250 K": 0.976, "300 K": 1.07, "400 K": 1.19, "500 K": 1.26, "600 K": 1.31}}, "dielectric_response": {"method": "Perturbation theory in r²SCAN+rVV10 by our DFT code, on a shifted 2×2×2 mesh, with the ions' part from the harmonic modes at Γ. One soft mode can dominate that part in a cell.", "known_error": "These weren't themselves checked against measurements. In 356 oxide cells both constants were a median 2% above those of a method in VASP, whose static constant erred by about 25% against measured oxides. That one was 1.6 to 1.8 times too high for five of nine films with much La or Zr, and only 0.4 to 0.6 of the four highest measured constants, those of Nb₂O₅, SrTa₂O₆, LaLuO₃ and a bismuth borate.", "electronic_dielectric_constant": 3.4, "static_dielectric_constant": 12.6, "mean_born_charges_e": {"Al": 2.92, "Hf": 4.74, "O": -2.08, "Si": 3.35, "Zr": 4.66}}, "run_times": ["r²SCAN+rVV10 relaxation, perturbation theory with a field and Allen–Feldman sums in our DFT code (102 atoms): 484 s on 16 vCPUs (AMD EPYC)."]}